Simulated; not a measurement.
{"property": "adsorption energy", "adsorbate": "borazine", "adsorbate_name": "borazine", "adsorbate_formula": "H6B3N3", "surface": "α-cristobalite SiO₂(101) with 4.9 single silanols per nm²", "series": ["Adsorption of borazine on the metals, nitrides and oxides that meet in selective deposition, changing the surface"], "definition": "The energy of the slab with one adsorbate, less those of the relaxed clean slab and the free adsorbate, so that a negative one means binding. It has no zero-point, thermal or spin–orbit term.", "method": "Plane-wave PAW DFT, with a dipole correction and Gaussian smearing of 0.01 eV, extrapolated to none. r²SCAN+rVV10 relaxed the slabs at a cutoff of 570 eV with the Γ point. rev-vdW-DF2, RPBE-D3, HSE06-D3 and ωB97M-V are self-consistent single points on those structures, at 510 eV (570 for ωB97M-V). D3 is the dftd3 library's, with zero damping for RPBE and Becke–Johnson damping for HSE06. The free adsorbate is in a box, at Γ, relaxed from a conformer that the learned potential OrbMol chose. The DFT code's cutoffs are the middle of a smooth edge, and its single points have its search for lower electronic states. The slab's runs have no spin, and that with the adsorbate was tested for a magnetic state.", "slab": "The slab was cut from the bulk crystal, with two sheets of tetrahedra. Its lowest layers are held at the bulk's places, and their cut bonds are capped with H. Its top was annealed with the learned potential PET-MAD-S 1.6, and r²SCAN+rVV10 then chose among several forms. Its cell has 64 O, 32 Si and 16 H, and one adsorbate on one side, which is 0.61 per nm².", "search": "The learned potential PET-MAD with D3 and another learned potential proposed poses from 240 starts and 48 further moves. DFT took a few steps in 10 trials, and went on to relax 4. The search was for the whole molecule, and didn't look for its reactions, whose products may lie much lower. Starts were put in contact, so a barrier may lie between the gas and a structure here.", "known_errors": "Against 14 measured energies of small molecules on hydroxylated silica, r²SCAN+rVV10 failed our check. It missed them by 0.51 eV on average (95% of their mean), mostly binding too strongly, and changes between like cases by 0.30 eV (326%). The other methods' errors in the energies were 83% in rev-vdW-DF2, 78% in RPBE-D3, 101% in HSE06-D3 and 93% in ωB97M-V. All but one of those cases set a powder against the best site of a small patch of glass, which has deep hollows and strained Si. They leave out additions across a Si–O bond, by a rule made after the first results. On quartz, the one crystal, r²SCAN+rVV10's error was 5%. None of those adsorbates had B. In 76 adsorptions of molecules on silicon and, less often, its oxide and nitride, mostly weak ones, the mean differences from our values corrected to CCSD(T) were 8% (0.05 eV) for r²SCAN+rVV10, 10% for rev-vdW-DF2, 12% for ωB97M-V, 15% for RPBE-D3 and 17% for HSE06-D3. In 70 random cases, two searches that were at least as thorough as this one differed by over 0.05 eV in five (by up to 1.2 eV, or about 50%), and in a sixth only one of them found a minimum with the molecule whole. So a lower structure is missed in a few per cent or more. In 25 cases, 1.3 to 2 times the area moved the energy by 0.02 eV on average (1%), and 0.19 at most. In 27 cases on nine crystalline faces, a slab half as thick again moved it by 0.01 eV on average (1%) and 0.08 at most, but on rutile TiO₂(110) the thickness moved it by up to 0.3 eV (12%).", "adsorption_energy_eV": {"r²SCAN+rVV10": -0.55, "rev-vdW-DF2": -0.49, "RPBE-D3": -0.5, "HSE06-D3": -0.6, "ωB97M-V": -0.55}, "agreement": "The 5 functionals agree on the sign. They span 0.11 eV, or 20% of r²SCAN+rVV10's value.", "log10_of_the_desorption_rate_per_s": {"about": "Only an estimate, which takes the binding energy for the barrier. Its prefactor of 1e16 per second is assumed, and could be off by two or three powers of ten. Each 0.1 eV of error in the energy is about another, and r²SCAN+rVV10 mostly binds too strongly, so the true rate is probably higher, and may lie outside the range. A reaction may come first.", "150 °C": {"r²SCAN+rVV10": 9, "range_over_the_functionals": [9, 10]}, "300 °C": {"r²SCAN+rVV10": 11, "range_over_the_functionals": [11, 12]}}, "in_r²SCAN+rVV10": {"geometry": {"about": "A bond here is a distance within 0.4 Å of the sum of two covalent radii, or 0.3 Å with H.", "binding": "No atom of it is within bonding distance of the surface. It accepts 1 hydrogen bond.", "hydrogen_bonds_ang": [{"surface O–H···N": 2.03}], "height_of_its_lowest_B_over_the_outermost_O_ang": 1.48, "its_most_changed_bonds_free_and_adsorbed_ang": {"B–N": [[1.426, 1.439], [1.426, 1.438], [1.426, 1.421], [1.426, 1.421]]}, "largest_move_in_the_slab_but_for_H_ang": {"O": 0.32}, "shortest_distance_to_its_periodic_images_ang": 7.98}, "parts_of_the_energy_eV": {"straining_the_slab": 0.08, "straining_the_adsorbate": 0.02, "joining_the_two_in_those_shapes": -0.65}, "rVV10's_term_within_the_whole_eV": -0.25, "bader_charges_e": {"net_on_the_adsorbate's_atoms": 0.05, "at_its_closest_bonds_before_and_after": {"surface H (which had bonds to 1 O)": [0.62, 0.62], "adsorbate N (which had bonds to 2 B and 1 H)": [-1.9, -1.9]}}, "dipole_of_the_free_adsorbate_debye": 0.0, "shift_of_the_vacuum_level_on_adsorption_eV": -0.24, "other_relaxed_structures": [{"binding": "No atom of it is within bonding distance of the surface. It donates 1 hydrogen bond and accepts 1 hydrogen bond.", "energy_from_the_same_zero_eV": -0.55}, {"binding": "No atom of it is within bonding distance of the surface. It donates 2 hydrogen bonds.", "energy_from_the_same_zero_eV": -0.46}], "structure": {"about": "In Å, from the slab's nearest atom, with z along the outward normal.", "cell_ang": [[12.857, 0.0, 0.0], [-2.052, 12.692, 0.0], [0.0, 0.0, 29.0]], "adsorbate": ["B 4.90 1.02 1.68", "N 4.47 2.38 1.88", "B 3.10 2.79 1.77", "N 2.16 1.79 1.39", "B 2.53 0.44 1.15", "N 3.90 0.08 1.30", "H 6.05 0.71 1.81", "H 5.14 3.04 2.24", "H 2.78 3.92 1.99", "H 1.20 2.06 1.26", "H 1.72 -0.40 0.85", "H 4.16 -0.87 1.12"], "nearest_atoms_of_the_slab": ["H 0.00 0.00 0.00", "H 4.98 3.17 0.08", "O 3.31 -2.59 -0.34", "O -0.53 0.74 -0.31", "H 0.85 -2.79 -0.31", "O 4.85 -0.87 -1.70", "O 1.11 2.37 -1.69", "O 5.23 3.67 -0.72", "H 3.54 -3.52 -0.29", "O 2.26 -0.99 -2.12", "Si 3.58 -1.86 -1.78", "O -0.04 -2.77 -0.67", "Si -0.17 1.38 -1.76", "H 2.61 6.74 -0.37"]}}, "orbital_levels_from_the_vacuum_eV": {"about": "A thin slab's edges differ from a thick crystal's, and may be those of either face. An empty level within 1.2 eV of the vacuum is left out.", "r²SCAN+rVV10": {"clean_slab_over_the_whole_zone": {"highest_filled": -8.31, "lowest_empty": -1.59}, "free_adsorbate": {"highest_filled": -7.12}, "with_the_adsorbate_on_the_mesh": {"highest_filled": -7.44, "lowest_empty": -1.33, "shares_of_those_on_the_adsorbate": [0.97, 0.07]}}, "HSE06": {"clean_slab_over_the_whole_zone": {"highest_filled": -9.17, "lowest_empty": -1.4}, "free_adsorbate": {"highest_filled": -7.77}, "with_the_adsorbate_on_the_mesh": {"highest_filled": -8.06, "shares_of_those_on_the_adsorbate": [0.98]}}}, "runs_below": "They are those on the slab with its adsorbate, and any that ran out of memory. The references' had like inputs, and are left out with their warnings. The first steps were stopped after six on purpose, which the DFT code can call a failure.", "run_times": ["relaxations with a learned potential, and not DFT (124 atoms): 43 s on one shared H100.", "search for poses with the learned potential PET-MAD-S 1.6.0 and D3 (124 atoms): 1,919 s on 16 vCPUs (AMD EPYC).", "r²SCAN+rVV10 first steps from several poses in the DFT code, 3 runs (124 atoms): 207 to 458 s each on 8 vCPUs (AMD EPYC).", "r²SCAN+rVV10 relaxation, 3 runs (124 atoms): 90 to 369 s each on 8 vCPUs (AMD EPYC).", "r²SCAN+rVV10 single point, 3 runs (124 atoms): 99 to 418 s each on 8 vCPUs (AMD EPYC, Intel Xeon).", "rev-vdW-DF2 and RPBE single points (124 atoms): 51 s on 8 vCPUs (Intel Xeon).", "HSE06 single point (124 atoms): 13 s on one H200.", "ωB97M-V single point (124 atoms): 19 s on one H200."]}